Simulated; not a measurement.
{"series": "The ions of BHₙ(OH), in the gas", "what_changes": "the number of H ligands, n", "about": "These values are gathered from the members' own records, and the series may have further members that aren't given here. A pair of members is compared in the methods that have both. The methods disagree on it if two put it in opposite orders, each by more than any stated margin, and it's otherwise too close to tell if one is within that margin. Signs are counted likewise. A percentage is null where the mean size is within the margin. Agreement between methods doesn't show that they're right.", "quantities": [{"quantity": "the vertical ionisation energy, in eV", "methods_and_checks": ["Single points in PySCF, in a triple-zeta basis with diffuse functions (quadruple zeta for CCSD(T)), on ωB97X-D3(BJ) structures, with a shared spin–orbit shift and, unless the value is vertical, zero-point energy. A member may never have been made. The check that follows covers only the members that are marked as within it. On 58 measured vertical ionisation energies of main-group molecules (all closed-shell, and mostly halides, hydrides and organics), ωB97M-V is off by a mean of 0.14 eV (1.3%), which passes the limit of 3% that was set beforehand, as do its trends."], "members": [{"member": "B(OH)", "ωB97M-V": 9.98, "PBE0-D3(BJ)": 9.73, "r²SCAN-D4": 9.57, "B2GP-PLYP-D3(BJ)": 9.77, "CCSD(T)": 9.98}, {"member": "BH(OH)", "ωB97M-V": 8.28, "PBE0-D3(BJ)": 8.54, "r²SCAN-D4": 8.57, "B2GP-PLYP-D3(BJ)": 8.38, "CCSD(T)": 8.35}, {"member": "BH2(OH)", "ωB97M-V": 11.94, "PBE0-D3(BJ)": 11.78, "r²SCAN-D4": 11.6, "B2GP-PLYP-D3(BJ)": 11.96, "CCSD(T)": 12.14}], "agreement": {"margin": 0.05, "all methods": {"on_each_member's_sign": {"agree": 3, "disagree": 0}, "on_each_pair's_order": {"agree": 3, "disagree": 0}}, "PBE0-D3(BJ) against ωB97M-V": {"on_each_member's_sign": {"agree": 3, "disagree": 0}, "on_each_pair's_order": {"agree": 3, "disagree": 0}, "mean_difference": -0.05, "mean_absolute_difference_as_percent_of_the_mean_size": 2.2, "mean_absolute_difference_in_changes_between_members_as_percent_of_their_mean_size": 13.9}, "r²SCAN-D4 against ωB97M-V": {"on_each_member's_sign": {"agree": 3, "disagree": 0}, "on_each_pair's_order": {"agree": 3, "disagree": 0}, "mean_difference": -0.153, "mean_absolute_difference_as_percent_of_the_mean_size": 3.4, "mean_absolute_difference_in_changes_between_members_as_percent_of_their_mean_size": 19.1}, "B2GP-PLYP-D3(BJ) against ωB97M-V": {"on_each_member's_sign": {"agree": 3, "disagree": 0}, "on_each_pair's_order": {"agree": 3, "disagree": 0}, "mean_difference": -0.03, "mean_absolute_difference_as_percent_of_the_mean_size": 1.1, "mean_absolute_difference_in_changes_between_members_as_percent_of_their_mean_size": 8.5}, "CCSD(T) against ωB97M-V": {"on_each_member's_sign": {"agree": 3, "disagree": 0}, "on_each_pair's_order": {"agree": 3, "disagree": 0}, "mean_difference": 0.09, "mean_absolute_difference_as_percent_of_the_mean_size": 0.9, "mean_absolute_difference_in_changes_between_members_as_percent_of_their_mean_size": 5.5}}}, {"quantity": "the adiabatic ionisation energy, in eV", "methods_and_checks": ["Single points in PySCF, in a triple-zeta basis with diffuse functions (quadruple zeta for CCSD(T)), on ωB97X-D3(BJ) structures, with a shared spin–orbit shift and, unless the value is vertical, zero-point energy. A member may never have been made. Each ion has the lowest form that any start reached. Other isomers weren't searched for, and may lie lower. The check that follows covers only the members that are marked as within it. On 34 measured adiabatic ionisation energies of main-group molecules (mostly small hydrides, halides and alkyls, and none of Ga, In, Sn or Zn), ωB97M-V is off by a mean of 0.16 eV (1.6%), which passes the limit of 3% that was set beforehand, as do its trends."], "members": [{"member": "B(OH)", "ωB97M-V": 9.73, "PBE0-D3(BJ)": 9.49, "r²SCAN-D4": 9.35, "B2GP-PLYP-D3(BJ)": 9.53, "CCSD(T)": 9.76}, {"member": "BH(OH)", "ωB97M-V": 6.82, "PBE0-D3(BJ)": 7.09, "r²SCAN-D4": 7.15, "B2GP-PLYP-D3(BJ)": 6.92, "CCSD(T)": 6.95}, {"member": "BH2(OH)", "ωB97M-V": 10.95, "PBE0-D3(BJ)": 10.79, "r²SCAN-D4": 10.67, "B2GP-PLYP-D3(BJ)": 10.95, "CCSD(T)": 11.13}], "agreement": {"margin": 0.05, "all methods": {"on_each_member's_sign": {"agree": 3, "disagree": 0}, "on_each_pair's_order": {"agree": 3, "disagree": 0}}, "PBE0-D3(BJ) against ωB97M-V": {"on_each_member's_sign": {"agree": 3, "disagree": 0}, "on_each_pair's_order": {"agree": 3, "disagree": 0}, "mean_difference": -0.0433, "mean_absolute_difference_as_percent_of_the_mean_size": 2.4, "mean_absolute_difference_in_changes_between_members_as_percent_of_their_mean_size": 12.3}, "r²SCAN-D4 against ωB97M-V": {"on_each_member's_sign": {"agree": 3, "disagree": 0}, "on_each_pair's_order": {"agree": 3, "disagree": 0}, "mean_difference": -0.11, "mean_absolute_difference_as_percent_of_the_mean_size": 3.6, "mean_absolute_difference_in_changes_between_members_as_percent_of_their_mean_size": 17.2}, "B2GP-PLYP-D3(BJ) against ωB97M-V": {"on_each_member's_sign": {"agree": 3, "disagree": 0}, "on_each_pair's_order": {"agree": 3, "disagree": 0}, "mean_difference": -0.0333, "mean_absolute_difference_as_percent_of_the_mean_size": 1.1, "mean_absolute_difference_in_changes_between_members_as_percent_of_their_mean_size": 7.3}, "CCSD(T) against ωB97M-V": {"on_each_member's_sign": {"agree": 3, "disagree": 0}, "on_each_pair's_order": {"agree": 3, "disagree": 0}, "mean_difference": 0.113, "mean_absolute_difference_as_percent_of_the_mean_size": 1.2, "mean_absolute_difference_in_changes_between_members_as_percent_of_their_mean_size": 3.6}}}, {"quantity": "the peak of the total cross section for ionisation by electrons, in Å²", "methods_and_checks": ["The binary-encounter-Bethe (BEB) model, on PySCF's Hartree–Fock orbitals with its threshold moved to DFT's ionisation energy, or on G₀W₀'s levels from ωB97X-D3(BJ). Both have core potentials beyond Ne. On 13 measured peak cross sections of main-group molecules (etchants, CO2 and halides of Si, Ga, Ge and Sn), BEB on Hartree–Fock's levels is off by a mean of 1.54 Å² (20.6%), and it misses the limits that were set beforehand (20% in values, 50% in their differences, and 85% of those with the right sign). On those 13, BEB on G₀W₀'s levels is off by 22.7%, and misses the limits too. On 7 more (alcohols, oxides of nitrogen and C2H2), which are too few to judge, the two are off by 12.5% and 20.6%, or 16.1% and 19.5% with a rough value for SiMe4."], "members": [{"member": "B(OH)", "BEB on Hartree–Fock's levels": 3.63, "BEB on G₀W₀'s levels": 3.85}, {"member": "BH(OH)", "BEB on Hartree–Fock's levels": 4.08, "BEB on G₀W₀'s levels": 4.35}, {"member": "BH2(OH)", "BEB on Hartree–Fock's levels": 4.2, "BEB on G₀W₀'s levels": 4.47}], "agreement": {"BEB on G₀W₀'s levels against BEB on Hartree–Fock's levels": {"on_each_member's_sign": {"agree": 3, "disagree": 0}, "on_each_pair's_order": {"agree": 3, "disagree": 0}, "mean_difference": 0.253, "mean_absolute_difference_as_percent_of_the_mean_size": 6.4, "mean_absolute_difference_in_changes_between_members_as_percent_of_their_mean_size": 8.8}}}, {"quantity": "the mean static electronic polarisability, in Å³", "methods_and_checks": ["ωB97M-V without its VV10 term, in PySCF, with all electrons in x2c-TZVPPall and diffuse functions. The polarisability is the electronic part alone, from the dipole in small static fields. The check that follows covers only the members that are marked as within it. On 16 measured polarisabilities (of hydrides, halides, three metallocenes and OsO4), ωB97M-V is off by a mean of 0.31 Å³ (3.6%), which passes the limit of 6% that was set beforehand, as do its trends."], "members": [{"member": "B(OH)", "ωB97M-V": 3.86}, {"member": "BH(OH)", "ωB97M-V": 3.74}, {"member": "BH2(OH)", "ωB97M-V": 3.18}]}]}